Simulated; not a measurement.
{"formula": "Bi4FeS7", "space_group": "C2/m", "property": "effective masses", "method": {"name": "HSE06 without spin–orbit coupling or phonons, as the bare bands' conductivity masses, averaged over each edge's carriers at 300 K", "program": "dft", "known_error": "We have no test on magnets, and in our tests on 15 crystals without moments and with gaps over 1 eV, HSE06's electron masses were typically 10% from the measured ones, while holes' are less sure."}, "notes": ["The masses are averaged over any magnetic domains, with the moments held in their order, which a real crystal may have lost at 300 K.", "Holes at 300 K, from the DFT code's levels in HSE06, without spin–orbit coupling, which isn't set up here for magnets. The sums are on a k-mesh of 1,728 points, which is filled where there are carriers. HSE06's levels were found at 577 distinct points, and give a gap of 1.65 eV.", "HSE06 can open a false gap in a magnetic chalcogenide, pnictide or intermetallic compound of V, Cr, Fe, Co or Ni that is really a metal, or make a real gap far too wide: in one of our tests three times the measured one.", "The remaining notes are on the crystal's structure and ground state.", "r²SCAN's large moments can open a gap in a chalcogenide or pnictide of Fe, Co or Ni that is really a metal, as FeSe is, though a real gap may also be over twice as wide.", "r²SCAN can choose the wrong magnetic order, or give one to a crystal that really has none."], "caution": "Some of these results are doubtful; see the notes after them.", "values": {"electron_mass_mₑ": 0.24, "electron_mass_in_the_lightest_direction_mₑ": 0.13, "electron_mass_in_the_heaviest_direction_mₑ": 1.6, "electron_density_of_states_mass_mₑ": 0.33, "effective_density_of_conduction_states_at_300_K_per_cm3": 4.9e+18, "hole_mass_mₑ": 1.1, "hole_mass_in_the_lightest_direction_mₑ": 0.77, "hole_mass_in_the_heaviest_direction_mₑ": 1.6, "hole_density_of_states_mass_mₑ": 2.3, "effective_density_of_valence_states_at_300_K_per_cm3": 8.6e+19}, "structure": {"cell": {"a": 12.749, "b": 3.984, "c": 11.937, "beta": 104.32}, "sites": [["Bi", "4i", 0.1203, 0, 0.4234], ["Bi", "4i", 0.3175, 0, 0.1562], ["Fe", "2a", 0, 0, 0], ["S", "2d", 0, 0.5, 0.5], ["S", "4i", 0.0306, 0, 0.8102], ["S", "4i", 0.2535, 0, 0.6396], ["S", "4i", 0.3535, 0, 0.9505]], "relaxed_in": "r²SCAN", "starting_structure": "a measured one from the Crystallography Open Database"}, "ground_state": {"method": "r²SCAN", "program": "dft", "energy_above_hull_meV_per_atom": 31, "magnetic_order": "antiferromagnetic"}, "notes_on_the_results": {"notes": ["Electrons at 300 K, from the DFT code's levels in HSE06, without spin–orbit coupling, which isn't set up here for magnets. The sums are on a k-mesh of 10,752 points, which is filled where there are carriers. HSE06's levels were found at 199 distinct points, and give a gap of 1.77 eV.", "Over all their valleys, the conductivity mass is 0.13 mₑ along b, 0.24 along a and 1.55 normal to the ab plane, with a harmonic mean of 0.24. The density-of-states mass is 0.33 mₑ, and so the complexity factor is 1.6, which is that mass over the conductivity mass's harmonic mean in all three directions, both unrounded, to the power 3/2. Among the calculated states within 0.1 eV of the edge, the next band of its spin lies at least 0.40 eV higher at the same wavevector.", "The magnetic cell is twice as large as the crystal's primitive cell. That folds the bands, so the next band can be the same one, brought from another wavevector.", "Over all their valleys, the conductivity mass is 0.77 mₑ at 5° from c, 1.18 along b and 1.62 at 5° from the normal to the bc plane, with a harmonic mean of 1.09. The density-of-states mass is 2.27 mₑ, and so the complexity factor is 3.0, which is that mass over the conductivity mass's harmonic mean in all three directions, both unrounded, to the power 3/2. Among the calculated states within 0.1 eV of the edge and the valleys within 0.2 eV, the next band of its spin lies at least 0.09 eV lower at the same wavevector.", "HSE06 can misplace one valley against another by 0.1 eV. The assured values, the least that are left with any one moved that far, though none beyond 0.2 eV is moved towards the edge, are 2.22 mₑ for the density-of-states mass and 3.0 for the complexity factor. With such a move either way, of the farther valleys too, or with none, the conductivity mass is estimated at 0.76 to 1.16 mₑ in whichever direction is then lightest, and 1.60 to 2.06 in the heaviest.", "Spin–orbit coupling, which is left out, takes much of r²SCAN's gap, so the real masses may be far from these, and even several times lighter."]}, "run_times": {"this_property": ["HSE06 single point with band energies, 107 runs (24 atoms, 20 k-points, spin-polarised): from 8.3 min (bands at 2 k-points) to 33 min (bands at 8 k-points) on 32 vCPUs, summing to 27 h."]}}